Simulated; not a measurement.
{"property": "binding energies and charge levels of a defect pair", "host": "wurtzite GaN", "formula": "GaN", "space_group": "P6_3mc", "defect": "In on a site of Ga next to a vacancy of N", "symbol": "In_Ga–v_N", "method": "The defects' values and the gaps are calculated by DFT, and not measured. The main ones are the hybrid HSE06's, with r²SCAN's beside them where those were obtained. The program is the DFT code, a plane-wave PAW code, at 420 eV, with one mean-value k-point in each supercell. In every functional the cell is held at r²SCAN's lattice, and the host's sites and the distances between them are r²SCAN's. At each charge r²SCAN relaxed many starts in the small cell (sites, bonds made or broken, spins and random moves), and the best of those in the main cell. HSE06 then relaxed the best few at the charges that might be stable, with further starts where a carrier might settle on one atom. Charged cells have Kumagai and Oba's correction (Phys. Rev. B 89, 195205), by our own code, with the static permittivity. Band edges are the perfect crystal's in the same functional, a hybrid's from a coarse mesh plus r²SCAN's change to a fine one, and they aren't shifted to the measured gap. As a check of the size, r²SCAN's lowest structures were relaxed again in the large cell. There is no spin–orbit coupling, dispersion term or vibrational energy. Each run's spin is collinear and fixed. Open shells with no net spin were tried only on dangling bonds in a covalent crystal, or where some moments had turned over by themselves. Holes on separate anions were mostly tried only with parallel spins, so their net spin is undecided.", "known_error": "Against 60 measured levels of pairs, most of them in Si and none a deep one in an oxide, this method's HSE06 missed by 0.09 eV on average and by at most 0.42, so close levels or spins may be in the wrong order, and 14 of the 60 came out metastable or at or beyond a band's edge. Against 18 measured binding energies HSE06 missed by 0.21 eV on average and by at most 0.74, nearly always binding too strongly. Other functionals' values weren't checked against measurements. Levels in wide-gap oxides and nitrides are probably less sure, since they move with the share of exact exchange. The large cell moved about 95% of r²SCAN's levels and bindings by 0.09 eV or less, though it tends to move a layered host's further. Searching 61 defects again, with three times the random moves, found a lower state in HSE06 for 5 of them, by 0.2 to 0.5 eV, and at 7 of 183 stable charges.", "definitions": "The two parts are nearest neighbours of their kinds of site, and an interstitial lies beside its partner or on an atom beside it. A binding energy is the separate parts' energy less the pair's, so it's positive where they attract. At a fixed charge the parts share it in the cheapest way that their counted states allow, which may leave a hole (h⁺) or an electron (e⁻) to the crystal. At a given Fermi level each has its own stable charge, and electrons come and go at that level. A neutral defect is the lowest of its neutral state and its charged ones with their carriers given to the crystal, at the band's edge or self-trapped. Each charge has the lowest sites, shape and spin that were found for it, so a level may join states on unlike sites. Levels are thermodynamic. Stable charges, structures and unlabelled values are HSE06's. A level at or just beyond an edge is of a localised state, and may lie inside the real gap, above all where HSE06's is too narrow. Another functional's values are for the same charges, from its own valence band, and may lie outside its own gap. They're left out where no such state was obtained in it, or its lowest isn't counted. A state isn't counted if a carrier has over 30% of its weight spread on the far half of the atoms, so shallow, hydrogen-like levels are missing, and such a donor or acceptor shows as charged across the gap. Nor is one in which the host breaks down at an extreme charge, by joining its anions with more holes than the parts bring or by further atoms leaving their sites, though most that have a milder charge's shape do count, as do most pairs with v_O at +2. Such states weren't searched in full. A state's energy is its cell's less the perfect cell's, with its electrons exchanged at the valence band's top and no reservoir for its atoms. Its nearest atoms are in Å from its middle. An atom's moment is the spin in its share of the cell, which can be a neighbour's dangling bond's. A small v is a vacancy.", "notes_with_values_in_HSE06_unless_they_name_another_method": [], "band_gap_eV": {"HSE06": 3.2, "r2SCAN": 2.35}, "binding_energies": {"at_fixed_charge": [{"reaction": "In_Ga(0) + v_N(+3) → In_Ga–v_N(+3)", "binding_eV": {"HSE06": 0.04, "r2SCAN": 0.1, "r2SCAN_in_the_large_cell": 0.09}}, {"reaction": "In_Ga(0) + v_N(+2) → In_Ga–v_N(+2)", "binding_eV": {"HSE06": 0.47, "r2SCAN": 0.52, "r2SCAN_in_the_large_cell": 0.51}}, {"reaction": "In_Ga(0) + v_N(+1) → In_Ga–v_N(+1)", "binding_eV": {"HSE06": 0.78, "r2SCAN": 0.81, "r2SCAN_in_the_large_cell": 0.8}}, {"reaction": "In_Ga(0) + v_N(0) → In_Ga–v_N(0)", "binding_eV": {"HSE06": 0.83, "r2SCAN": 0.85, "r2SCAN_in_the_large_cell": 0.84}}], "by_fermi_level_in_HSE06": [{"fermi_level": "the valence band's top", "reaction": "In_Ga(0) + v_N(+3) → In_Ga–v_N(+3)", "binding_eV": {"HSE06": 0.04}}, {"fermi_level": "mid-gap", "reaction": "In_Ga(0) + v_N(+1) → In_Ga–v_N(+1)", "binding_eV": {"HSE06": 0.78}}, {"fermi_level": "the conduction band's bottom", "reaction": "In_Ga(0) + v_N(0) → In_Ga–v_N(0)", "binding_eV": {"HSE06": 0.83}}], "between_neutral_defects_in_HSE06": {"binding_eV": {"HSE06": 0.83}, "with_their_carriers_in_the_crystal": []}, "further_apart_in_r2SCAN": {"charge": 3, "about": "Some pairings beyond nearest neighbours, on the nearest pair's kinds of site, each relaxed once at its spin, with no search. A negative energy means that it's bound more strongly.", "pairings": [{"sites_apart_Å": 3.23, "energy_above_the_nearest_pair_eV": {"r2SCAN": 0.01}}, {"sites_apart_Å": 3.73, "energy_above_the_nearest_pair_eV": {"r2SCAN": 0.04}}, {"sites_apart_Å": 3.74, "energy_above_the_nearest_pair_eV": {"r2SCAN": 0.06}}, {"sites_apart_Å": 4.54, "energy_above_the_nearest_pair_eV": {"r2SCAN": 0.14}}]}}, "stable_charges_in_HSE06": [3, 2, 1, 0], "charge_transition_levels": [{"transition": "(+3/+2)", "above_valence_band_eV": {"HSE06": 0.04, "r2SCAN": -0.54, "r2SCAN_in_the_large_cell": -0.53}, "below_conduction_band_in_HSE06_eV": 3.16}, {"transition": "(+2/+1)", "above_valence_band_eV": {"HSE06": 0.07, "r2SCAN": -0.44, "r2SCAN_in_the_large_cell": -0.43}, "below_conduction_band_in_HSE06_eV": 3.13}, {"transition": "(+1/0)", "above_valence_band_eV": {"HSE06": 3.04, "r2SCAN": 2.38, "r2SCAN_in_the_large_cell": 2.38}, "below_conduction_band_in_HSE06_eV": 0.16}], "levels_at_or_just_beyond_an_edge_in_HSE06": [{"transition": "(0/-1)", "above_valence_band_eV": {"HSE06": 3.26, "r2SCAN": 2.68, "r2SCAN_in_the_large_cell": 2.7}, "below_conduction_band_in_HSE06_eV": -0.06}], "parts_alone": {"In_Ga": {"stable_charges_in_HSE06": [0], "charge_transition_levels": []}, "v_N": {"stable_charges_in_HSE06": [3, 1, 0], "charge_transition_levels": [{"transition": "(+3/+1)", "above_valence_band_eV": {"HSE06": 0.43, "r2SCAN": -0.14, "r2SCAN_in_the_large_cell": -0.13}, "below_conduction_band_in_HSE06_eV": 2.77}, {"transition": "(+1/0)", "above_valence_band_eV": {"HSE06": 3.09, "r2SCAN": 2.42, "r2SCAN_in_the_large_cell": 2.42}, "below_conduction_band_in_HSE06_eV": 0.11}], "levels_of_metastable_charges_between": [{"transition": "(+3/+2)", "above_valence_band_eV": {"HSE06": 0.47, "r2SCAN": -0.13, "r2SCAN_in_the_large_cell": -0.11}, "below_conduction_band_in_HSE06_eV": 2.73}, {"transition": "(+2/+1)", "above_valence_band_eV": {"HSE06": 0.38, "r2SCAN": -0.15, "r2SCAN_in_the_large_cell": -0.14}, "below_conduction_band_in_HSE06_eV": 2.81}], "levels_at_or_just_beyond_an_edge_in_HSE06": [{"transition": "(0/-1)", "above_valence_band_eV": {"HSE06": 3.19, "r2SCAN": 2.61, "r2SCAN_in_the_large_cell": 2.61}, "below_conduction_band_in_HSE06_eV": 0.01}]}}, "states": [{"method": "HSE06", "charge": 3, "stable_for_fermi_levels_eV": [0.0, 0.04], "net_spin_μB": 0, "structure": "One In lies on a 4-fold site of Ga, with 3 N at 2.04 to 2.05 Å. A 4-fold site of N is empty, 2.19 Å from the In.", "energy_eV": {"HSE06": -1432.555}, "of_which_Kumagai_Oba_correction_eV": 1.466, "nearest_atoms": ["In -0.90 0.52 0.35", "N -2.41 -0.62 -0.42", "N -0.67 2.39 -0.42", "N -0.68 0.39 2.39", "Ga 0.89 -2.76 0.43", "Ga 2.84 0.61 0.43", "Ga 0.89 -0.51 -2.82"], "next_state_found": {"method": "HSE06", "higher_by_eV": {"HSE06": 0.03}, "net_spin_μB": 0, "structure": "One In lies 0.34 Å from a 4-fold site of Ga, with 3 N at 2.04 Å. A 4-fold site of N is empty, 2.29 Å from the In."}}, {"method": "HSE06", "charge": 2, "stable_for_fermi_levels_eV": [0.04, 0.07], "net_spin_μB": 1, "structure": "One In lies on a 4-fold site of Ga, with 3 N at 2.10 to 2.11 Å. A 4-fold site of N is empty, 1.84 Å from the In. Its largest moments, in μB, are 0.24 on In, 0.12 on Ga and 0.12 on Ga.", "energy_eV": {"HSE06": -1432.515}, "of_which_Kumagai_Oba_correction_eV": 0.666, "nearest_atoms": ["In 0.00 -0.87 0.30", "N -1.70 -1.91 -0.35", "N 1.70 -1.92 -0.35", "N 0.00 -0.94 2.40", "Ga 1.81 1.90 0.44", "Ga -1.81 1.90 0.43", "Ga 0.00 0.86 -2.60"], "next_state_found": {"method": "HSE06", "higher_by_eV": {"HSE06": 0.07}, "net_spin_μB": 1, "structure": "One In lies on a 4-fold site of Ga, with 3 N at 2.09 Å. A 4-fold site of N is empty, 1.87 Å from the In. Its largest moments, in μB, are 0.22 on In, 0.11 on Ga, 0.11 on Ga and 0.11 on Ga."}}, {"method": "HSE06", "charge": 1, "stable_for_fermi_levels_eV": [0.07, 3.04], "net_spin_μB": 0, "structure": "One In lies 0.30 Å from a 4-fold site of Ga, with 3 N at 2.14 to 2.15 Å. A 4-fold site of N is empty, 1.65 Å from the In.", "energy_eV": {"HSE06": -1432.447}, "of_which_Kumagai_Oba_correction_eV": 0.176, "nearest_atoms": ["In 0.00 -0.78 0.27", "Ga 1.68 1.74 0.41", "Ga -1.68 1.74 0.41", "Ga 0.00 0.77 -2.39", "N -1.67 -1.99 -0.31", "N 1.67 -1.99 -0.31", "N 0.00 -1.03 2.40"], "next_state_found": {"method": "HSE06", "higher_by_eV": {"HSE06": 0.07}, "net_spin_μB": 0, "structure": "One In lies on a 4-fold site of Ga, with 3 N at 2.14 Å. A 4-fold site of N is empty, 1.66 Å from the In."}}, {"method": "HSE06", "charge": 0, "stable_for_fermi_levels_eV": [3.04, 3.2], "net_spin_μB": 1, "structure": "One In lies 0.35 Å from a 4-fold site of Ga, with 3 N at 2.15 to 2.20 Å. A 4-fold site of N is empty, 1.60 Å from the In. Its largest moments, in μB, are 0.24 on Ga, 0.13 on Ga and 0.12 on Ga.", "energy_eV": {"HSE06": -1429.407}, "of_which_Kumagai_Oba_correction_eV": 0, "nearest_atoms": ["In 0.00 -0.77 0.23", "Ga -1.54 1.74 0.49", "Ga 1.54 1.74 0.49", "Ga 0.00 0.66 -2.24", "N -1.67 -2.02 -0.28", "N 1.68 -2.02 -0.28", "N 0.00 -1.03 2.41"], "next_state_found": {"method": "HSE06", "higher_by_eV": {"HSE06": 0.06}, "net_spin_μB": 1, "structure": "One In lies 0.33 Å from a 4-fold site of Ga, with 3 N at 2.16 Å. A 4-fold site of N is empty, 1.63 Å from the In. Its largest moments, in μB, are 0.21 on Ga, 0.14 on Ga and 0.13 on Ga."}}, {"method": "HSE06", "charge": -1, "stable_for_fermi_levels_eV": null, "net_spin_μB": 0, "structure": "One In lies 0.38 Å from a 4-fold site of Ga, with 3 N at 2.16 to 2.24 Å and 1 Ga at 2.69 Å. A 4-fold site of N is empty, 1.62 Å from the In.", "energy_eV": {"HSE06": -1426.148}, "of_which_Kumagai_Oba_correction_eV": 0.145}], "search": {"charges_tried": [-3, -2, -1, 0, 1, 2, 3, 4, 5], "r2SCAN_relaxations_in_the_small_cell": 404, "r2SCAN_relaxations_in_the_main_cell": 42, "HSE06_relaxations": 12}, "host_crystal": {"lattice": "relaxed in r²SCAN", "primitive_cell_Å": ["3.1830 0.0000 0.0000", "-1.5915 2.7566 0.0000", "0.0000 0.0000 5.1833"], "atoms_Å": ["Ga 0.0000 1.8377 0.0001", "Ga 1.5915 0.9189 2.5917", "N 0.0000 1.8377 1.9530", "N 1.5915 0.9189 4.5447"], "static_permittivity_in_r2SCAN_xx_yy_zz": [9.6, 9.6, 10.6], "supercells": {"small": {"atoms": 72, "nearest_image_Å": 9.9}, "main": {"atoms": 156, "nearest_image_Å": 12.6, "matrix": [[3, -1, 1], [-2, -3, 2], [1, -2, -2]], "k_point": [0.23, 0.27, 0.25]}, "large": {"atoms": 312, "nearest_image_Å": 16.4}}}, "run_times": ["search of many r²SCAN relaxations, four at a time, in the small cell, 13 runs (71 to 72 atoms): 567 to 1,164 s each on 16 vCPUs (AMD EPYC).", "r²SCAN relaxation, in the main cell, 48 runs: 49 to 258 s each on 8 vCPUs (AMD EPYC).", "HSE06 band edges, in the primitive cell (4 atoms): 11 s on 32 vCPUs (AMD EPYC).", "r²SCAN band edges, in the primitive cell, 2 runs (4 atoms): 6 to 9 s each on 32 vCPUs (AMD EPYC).", "HSE06 relaxation, in the main cell, 13 runs: 6 to 14 s each on one H100.", "r²SCAN relaxation, in the large cell: 58 s on 32 vCPUs (AMD EPYC).", "r²SCAN relaxation, in the large cell, 5 runs: 6 to 9 s each on one H100."]}